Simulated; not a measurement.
{"property": "XPS core-level shifts at a defect", "host": "α-quartz SiO₂", "formula": "SiO2", "space_group": "P3_221", "defect": "Ge on a site of Si next to an interstitial F", "symbol": "Ge_Si–F_i(-1)", "charge": -1, "series": ["Core-level shifts of Ge in α-quartz SiO₂", "Core-level shifts of F in α-quartz SiO₂", "Core-level shifts of the host's atoms around a guest on a site of Si next to an interstitial F in α-quartz SiO₂"], "method": "Every value is calculated by DFT, and not measured, in the plane-wave PAW program VASP 6.6.1. The cell has 144 sites, on a lattice from r²SCAN in our DFT code, with one mean-value k-point, a cutoff of 410 eV, a finer grid for the density than usual and the PAW files F, Ge_d_GW, O and Si_GW. The start is the lowest state of this charge in an earlier search of many sites, shapes and spins, in r²SCAN and HSE06. Its relaxation is in the meta-GGA r²SCAN, as a closed shell. That state's bonds, charges and core levels are used to choose at most three atoms, within 5.5 Å of the defect. On that structure, r²SCAN, the screened hybrid HSE06 and the GGA PBEsol give each one's binding energy as the difference of two total energies (ΔSCF), without and with a whole core hole. Its electron leaves the cell, the valence electrons relax, and the atoms and the other core electrons are held. The hole has no spin, and there is no spin–orbit coupling. Such an energy holds a constant of the PAW file, so only its shift is given, from a reference in the same supercell. Our own code aligns each cell with the perfect one by its far atoms' core levels, and takes out the potential of a charged defect's images, as Kumagai and Oba's point charges (Phys. Rev. B 89, 195205) in the crystal's calculated static permittivity. Bader charges are from critic2, with the smooth valence density summed in the whole density's basins, so they can differ from all-electron ones. The warm-ups start from neutral atoms' density, which in a charged cell draws a harmless warning from VASP's mixer (BRMIX).", "definitions": "A positive shift is to a higher binding energy. It's that between two peaks of one sample, with one Fermi level, in the limit of few defects. A defect that moves the Fermi level also moves all the peaks together, which isn't counted. A charged defect's own potential is counted, with no screening by free carriers or by a nearby defect of the other sign. The initial-state part is from the Kohn–Sham core level in the ground state, and the screening part is the rest, which is negative where the electrons screen the hole better than at the reference. The final state is the one that an SCF with a closed shell reached, and there are no satellites, widths or intensities. Few atoms lie beside a dilute defect, so a shift doesn't show that its peak could be seen. A small v is a vacancy.", "lab_check": "This method missed its lab check, whose mark was a mean miss of 25%. On 36 shifts of a host's atom with one or two known bonds changed, r²SCAN's mean miss was 0.63 eV, or 56% of the measured shifts' mean size (59% in HSE06 and 52% in PBEsol). Of the 34 that were measured at 0.3 eV or more, it gave 33 the right sign and 1 almost no shift, but it gave the smaller shift of Si–H in silicon the wrong sign. All are lines of O, C, Si, Ge or As, so no metal's line was checked, and none was measured at a lone defect in a bulk crystal. They are of the same bond at a surface, at an interface or in a film, where its strain, screening and charge differ. Our shift was too large in 13 of the 14 where our defect was charged (mostly O–H), and too small in 15 of the 22 where it was neutral. On 6 shifts between two forms of a guest, mostly in heavily doped or implanted samples, r²SCAN's mean miss was 2.55 eV (89%), with every sign right. Most of that miss is from two shifts in SiO₂ between forms of opposite charge, which it made about 2.5 times too large.", "known_error": "In our tests in r²SCAN, a cell about twice as large moved 35 shifts at 16 charged defects by a mean 0.02 eV (1.5% of their mean size) and at most 0.08, and 12 shifts at 6 neutral ones by a mean 0.04 eV (6%) and at most 0.15, at a deep defect in silicon. A cutoff of 600 eV with harder PAW files for the light elements moved 20 shifts by a mean 0.01 eV (0.7%). Like atoms' core levels in the perfect cells differ by up to 0.04 eV, and mostly by under 0.01, so a shift of under 0.1 eV means little. Searching 61 defects again, with three times the random moves, found a lower state at 7 of their 183 stable charges (4%).", "notes": ["A list of an atom's neighbours stops at twelve or fourteen, and may skip mere contacts, so more atoms can lie within its range of lengths."], "lines": [{"line": "Ge 2p", "atom": "Ge1", "which": "the defect's own Ge", "neighbours_in_r²SCAN": "4 O at 1.78 to 1.83 Å and 1 F at 1.84 Å", "Bader_charge_in_r²SCAN_e": 2.62, "against": "the line of Ge_Si(0) in the same crystal", "shift_eV": {"r²SCAN": -1.62, "HSE06": -1.63, "PBEsol": -1.62}, "agreement_between_methods": "The three methods agree on the sign. They span 0.01 eV, or 1% of their mean size.", "parts_in_r²SCAN_eV": {"initial_state": -1.61, "screening": -0.01}, "alignment_and_images_included_in_r²SCAN_eV": -0.69, "reference_sites_in_r²SCAN": [{"neighbours": "4 O at 1.73 to 1.74 Å", "Bader_charge_e": 2.58}]}, {"line": "F 1s", "atom": "F2", "which": "the defect's own F", "neighbours_in_r²SCAN": "1 Ge at 1.84 Å", "Bader_charge_in_r²SCAN_e": -0.78, "against": "the line of F_O(+1) in the same crystal", "shift_eV": {"r²SCAN": -7.49, "HSE06": -7.54, "PBEsol": -7.28}, "agreement_between_methods": "The three methods agree on the sign. They span 0.26 eV, or 3% of their mean size.", "parts_in_r²SCAN_eV": {"initial_state": -6.95, "screening": -0.54}, "alignment_and_images_included_in_r²SCAN_eV": -1.44, "reference_sites_in_r²SCAN": [{"neighbours": "2 Si at 1.74 to 1.77 Å", "Bader_charge_e": -0.89}]}, {"line": "O 1s", "atom": "O5", "which": "the O whose bonds the defect changes most, or one of several such, which is on or near a site of its own, 1.8 Å from the nearest part of the defect", "neighbours_in_r²SCAN": "1 Si at 1.62 Å and 1 Ge at 1.79 Å", "Bader_charge_in_r²SCAN_e": -1.46, "against": "the line of O in the perfect crystal", "shift_eV": {"r²SCAN": -1.91, "HSE06": -1.89, "PBEsol": -1.86}, "agreement_between_methods": "The three methods agree on the sign. They span 0.05 eV, or 3% of their mean size.", "parts_in_r²SCAN_eV": {"initial_state": -1.41, "screening": -0.5}, "alignment_and_images_included_in_r²SCAN_eV": -0.69, "reference_sites_in_r²SCAN": [{"neighbours": "2 Si at 1.61 to 1.62 Å", "Bader_charge_e": -1.63}]}], "structure_in_r²SCAN": {"shape": "One Ge lies on a 4-fold site of Si, with 4 O at 1.78 to 1.83 Å and 1 F at 1.84 Å. One F lies between the sites, with 1 Ge at 1.84 Å, 8 O at 2.41 to 3.08 Å and 3 Si at 2.66 to 2.98 Å. Those two atoms are 1.84 Å apart.", "largest_force_eV_per_Å": 0.02, "triplet_above_the_closed_shell_at_this_structure_and_k_point_eV": 6.44, "nearest_and_most_shifted_atoms": {"columns": "atom, x, y and z (Å from the defect's middle), Bader charge (e), and initial-state shift (eV; F 1s, Ge 2p, O 1s and Si 2p) from its own site in the perfect crystal, or for one of the defect's own atoms from its reference", "rows": ["Ge1 -0.302 -0.265 0.825 +2.62 -1.61", "F2 0.302 0.265 -0.825 -0.78 -6.95", "O3 1.289 -0.041 1.581 -1.48 -1.22", "O4 -0.507 -1.860 0.044 -1.46 -1.56", "O5 -1.308 1.215 0.693 -1.46 -1.41", "O6 -1.172 -0.836 2.332 -1.49 -1.73", "O7 2.670 0.388 -1.523 -1.63 -1.08", "O8 -0.983 2.284 -1.892 -1.63 -0.94", "Si9 -1.935 1.699 -0.714 +3.25 -1.00", "Si10 2.150 -0.699 -2.570 +3.27 -0.80", "O11 1.497 -2.001 -1.887 -1.63 -0.90", "O12 1.134 -0.060 -3.663 -1.63 -0.79", "Si13 0.627 -2.699 -0.709 +3.25 -1.11", "O14 -1.329 -0.861 -3.188 -1.63 -0.74", "Si15 -2.653 -0.648 2.887 +3.25 -1.11", "O16 -2.795 0.501 -1.392 -1.63 -0.77"]}, "references": {"F_O(+1)": "One F lies on a 2-fold site of O, with 2 Si at 1.74 to 1.77 Å.", "Ge_Si(0)": "One Ge lies on a 4-fold site of Si, with 4 O at 1.73 to 1.74 Å."}, "primitive_cell_Å": ["4.9192 0.0000 0.0000", "-2.4596 4.2602 0.0000", "0.0000 0.0000 5.4160"], "supercell_matrix": [[-2, 1, 0], [-2, -3, 0], [2, 1, 2]], "nearest_image_Å": 13}, "run_times": ["r²SCAN relaxation in VASP, with core levels and a triplet's single point, 3 runs (144 to 145 atoms): 1,058 to 1,355 s each on 16 vCPUs (AMD EPYC, Intel Xeon).", "r²SCAN relaxation of the perfect cell in VASP, with core levels (144 atoms): 308 s on 16 vCPUs (AMD EPYC).", "r²SCAN single point in VASP, and its Bader charges in critic2, 4 runs (144 to 145 atoms): 343 to 444 s each on 16 vCPUs (AMD EPYC).", "r²SCAN single points without a core hole and with each, in VASP, from a semilocal warm-up, 4 runs (144 to 145 atoms): 367 to 506 s each on 16 vCPUs (AMD EPYC).", "HSE06 single point without a core hole, in VASP, from a semilocal warm-up, 4 runs (144 to 145 atoms): 564 to 869 s each on 16 vCPUs (AMD EPYC, Intel Xeon).", "HSE06 single point with a core hole, in VASP, from a semilocal warm-up, 6 runs (144 to 145 atoms): 628 to 984 s each on 16 vCPUs (AMD EPYC, Intel Xeon).", "PBEsol single points without a core hole and with each, in VASP, from a semilocal warm-up, 4 runs (144 to 145 atoms): 124 to 562 s each on 16 vCPUs (AMD EPYC).", "PBEsol single point without a core hole, in VASP, from a semilocal warm-up (144 atoms): 79 s on 16 vCPUs (Intel Xeon)."]}